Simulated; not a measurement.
{"formula": "AgGe5Te6", "space_group": "C2/m", "property": "relaxed structure and formation energy", "method": {"name": "r²SCAN+rVV10", "program": "dft"}, "notes": ["A learned potential took the relaxation's first steps, and DFT finished it. No distortion of lower symmetry was looked for, except any that an order of spins or orbitals brings, so the crystal may be unstable against one.", "The values with spin–orbit coupling rest on a further run, with no atom moved. All the others leave it out.", "The hull is built from a list of measured and predicted phases of these elements, in the same method. Most of those were relaxed by a learned potential and then loosely by DFT, which in a few left the potential's cell as it was.", "In our tests the cohesive energies of 22 transition metals missed by 0.4 eV per atom on average, and a compound carries its elements' errors in proportion.", "The states at the Fermi level are averaged over about 0.1 eV.", "A label such as Ge1 counts that element's sites, in the structure's order.", "The formation energy is relative to fcc Ag, diamond Ge and trigonal Te.", "Our list of phases has no other structure of this formula, so none was compared."], "structure": {"cell": {"a": 7.208, "b": 12.54, "c": 7.209, "beta": 109.17}, "sites": [["Ag", "2a", 0, 0, 0], ["Ge", "2d", 0, 0.5, 0.5], ["Ge", "4g", 0, 0.339, 0], ["Ge", "4h", 0, 0.1742, 0.5], ["Te", "4i", 0.2506, 0, 0.7536], ["Te", "8j", 0.2485, 0.3327, 0.7482]], "relaxed_in": "r²SCAN+rVV10", "before_relaxation": {"source": "a calculated one from the Alexandria database", "space_group": "C2/m", "cell": {"a": 7.31, "b": 12.668, "c": 7.284, "beta": 109.16}, "sites": [["Ag", "2a", 0, 0, 0], ["Ge", "2d", 0, 0.5, 0.5], ["Ge", "4g", 0, 0.3374, 0], ["Ge", "4h", 0, 0.1735, 0.5], ["Te", "4i", 0.2503, 0, 0.7528], ["Te", "8j", 0.2485, 0.3327, 0.7483]]}}, "values": {"formation_energy_eV_per_atom": -0.033, "energy_above_hull_meV_per_atom": 35, "cohesive_energy_eV_per_atom": 3.24, "band_gap_eV": 0.0, "states_at_fermi_level_per_eV_per_atom": 0.42, "unenhanced_sommerfeld_coefficient_mJ_per_K2_per_mol_of_atoms": 0.98, "density_g_per_cm3": 6.67, "volume_Å3_per_atom": 25.64, "magnetic_order": "none", "formation_energy_with_spin_orbit_eV_per_atom": -0.026, "band_gap_with_spin_orbit_eV": 0.0, "states_at_fermi_level_with_spin_orbit_per_eV_per_atom": 0.4, "dimensions_of_bonding": 3, "is_polar": false, "nearest_neighbours_Å": {"Ge–Te": 2.87, "Ag–Te": 2.92}, "neighbours": {"Ag": "6 Te (2 at 2.92 and 4 at 2.97 Å) [AgTe₆ octahedron]", "Ge1": "6 Te (4 at 2.95 and 2 at 2.96 Å) [GeTe₆ octahedron]", "Ge2": "6 Te (2 at 2.89, 2 at 2.94 and 2 at 3.01 Å) [GeTe₆ octahedron]", "Ge3": "6 Te (2 at 2.87, 2 at 2.94 and 2 at 3.03 Å) [GeTe₆ octahedron]", "Te1": "5 Ge (2 at 2.89, 1 at 2.96 and 2 at 3.03 Å) and 1 Ag at 2.92 Å", "Te2": "5 Ge at 2.87 to 3.01 Å and 1 Ag at 2.97 Å"}, "lowest_mixture_of_other_formulas": [{"formula": "GeTe", "space_group": "R-3m", "share_of_atoms": 0.812, "formation_energy_eV_per_atom": -0.069, "structure_is_from": "Alexandria"}, {"formula": "Ag8GeTe6", "space_group": "Pna2_1", "share_of_atoms": 0.156, "formation_energy_eV_per_atom": -0.076, "structure_is_by_analogy": true}, {"formula": "Te", "share_of_atoms": 0.031}], "energy_above_that_mixture_meV_per_atom": 35}, "notes_on_the_results": {"notes": ["Through its 6 Te, Ag shares edges with 12 Ge, and corners with 6 Ge. Through their 6 Te, Ge1 and Ge3 each share edges with 2 Ag and 10 Ge, and corners with 2 Ag and 4 Ge (Ge–Te–Ge 178 to 180°). Through its 6 Te, Ge2 shares edges with 3 Ag and 9 Ge, and corners with 6 Ge (Ge–Te–Ge 178 to 180°).", "The relaxed crystal is itself among the listed phases, one from Alexandria.", "No lower state came from starting with parallel spins."], "on_the_method": {"known_error": "On compounds with a large volume per atom in our tests, it missed measured formation enthalpies by 0.06 eV per atom and volumes by 1.7% on average. Its competing phases and elements may have used any of our builds. Put on one zero, their energies agreed within 0.13 meV per atom in nine of ten, but about one magnetic run in fifty ended in another state."}}, "run_times": {"relaxation_and_ground_state": ["The learned potential PET-MAD, first guess at the structure, which DFT may not use (12 atoms): 13 s on 4 vCPUs (Intel Xeon).", "r²SCAN+rVV10 single point (12 atoms, 36 k-points, spin-polarised): 35 s on 4 vCPUs (Intel Xeon).", "r²SCAN+rVV10 single point, 4 runs (12 atoms): from 7 s (5×5×5 k-mesh, light settings) to 18 s (288 k-points) on 16 vCPUs (Intel Xeon), summing to 48 s.", "r²SCAN+rVV10 relaxation, 2 runs (12 atoms): 13 s (288 k-points, 5 steps) and 19 s (5×5×5 k-mesh, 6 steps) on 16 vCPUs.", "r²SCAN+rVV10 single point with band energies (12 atoms, 160 k-points, bands at 241 k-points): 31 s on 16 vCPUs (Intel Xeon).", "r²SCAN+rVV10 single point with density of states (12 atoms, 4×4×4 k-mesh, 8×8×8 k-mesh for the density of states): 8 s on 16 vCPUs (Intel Xeon).", "r²SCAN+rVV10+SOC single point with density of states (12 atoms, 4×4×4 k-mesh, 8×8×8 k-mesh for the density of states): 56 s on 16 vCPUs (Intel Xeon).", "Together these used 50 vCPU-minutes."]}}